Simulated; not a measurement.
{"formula": "Tl2NbSCl5", "space_group": "I4mm", "property": "electric field gradients and quadrupole couplings", "method": {"name": "r²SCAN+rVV10", "program": "dft", "known_error": "In our tests on 74 crystals, 83 quadrupole couplings of various elements lay typically 10% from the measured ones, and within 25% four times in five, though small ones can be far off."}, "notes": ["The gradients are for atoms at rest. Vzz is the tensor's principal value of largest size. A coupling is the size of eQVzz/h, for the isotope's tabulated quadrupole moment Q (Stone, IAEA, INDC(NDS)-0833, 2021). A site's number counts its element's sites in the structure's order.", "Spin–orbit coupling is left out, which can move the gradients at and beside Tl. In our tests it moved some heavy elements' by next to nothing, and Bi's in Bi₂Se₃ by over half.", "We haven't compared a gradient at Tl with measurement, so the known error doesn't cover it.", "The remaining notes are on the crystal's structure and ground state.", "The gap of a halide in r²SCAN+rVV10 is typically 25 to 35% too narrow, by our tests."], "structure": {"cell": {"a": 6.788, "c": 10.201}, "sites": [["Tl", "4b", 0, 0.5, 0], ["Nb", "2a", 0, 0, 0.2327], ["S", "2a", 0, 0, 0.0169], ["Cl", "2a", 0, 0, 0.4907], ["Cl", "8c", 0.248, 0.248, 0.2594]], "relaxed_in": "r²SCAN+rVV10", "starting_structure": "a calculated one from the Alexandria database"}, "values": {"sites": {"Tl": {"Vzz_1e21_V_per_m2": 4.35, "asymmetry": 0.15}, "Nb": {"Vzz_1e21_V_per_m2": -6.71, "asymmetry": 0.0, "isotope": "93Nb", "quadrupole_coupling_size_MHz": 51.9, "highest_NQR_line_MHz": 8.66}, "S": {"Vzz_1e21_V_per_m2": -7.82, "asymmetry": 0.0, "isotope": "33S", "quadrupole_coupling_size_MHz": 13.1, "highest_NQR_line_MHz": 6.56}, "Cl1": {"Vzz_1e21_V_per_m2": 4.15, "asymmetry": 0.0, "Vzz_axis": "along c (towards a neighbouring Nb)", "isotope": "35Cl", "quadrupole_coupling_size_MHz": 8.21, "highest_NQR_line_MHz": 4.1}, "Cl2": {"Vzz_1e21_V_per_m2": 7.03, "asymmetry": 0.45, "Vzz_axis": "towards a neighbouring Nb", "isotope": "35Cl", "quadrupole_coupling_size_MHz": 13.9, "highest_NQR_line_MHz": 7.17}}}, "ground_state": {"method": "r²SCAN+rVV10", "program": "dft", "energy_above_hull_meV_per_atom": 0, "magnetic_order": "none"}, "notes_on_the_results": {"notes": ["By Löwdin's projections, Cl1's p orbital along the axis of Vzz holds 1.79 electrons, and the two across it 1.84 each on average; Cl2's p orbital along the axis of Vzz holds 1.70 electrons, and the two across it 1.82 each on average. These counts move charge from anions to cations, so they compare only between sites with like neighbours, and to about 0.03 electron. In our tests an imbalance of under 0.2 electron followed the gradient poorly."]}, "run_times": {"this_property": ["r²SCAN+rVV10 single point with electric field gradients (9 atoms, 200 k-points): 21 s on 4 vCPUs (Intel Xeon).", "r²SCAN+rVV10 single point (9 atoms, 200 k-points): 22 s on 4 vCPUs (Intel Xeon).", "Together these used 2.9 vCPU-minutes."]}}